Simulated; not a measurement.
{"formula": "AgZn2GaSe4", "space_group": "I-42m", "property": "point defect", "of": {"defect": "Zn on Ag's site"}, "method": {"name": "HSE06 supercell at one k-point, with the atoms held where r²SCAN left them after a search in PBEsol, and corrected for its size", "program": "VASP 6.6.1, with our DFT code for the band gap and the permittivities, and pydefect 0.10.1 for the correction", "known_error": "This sort of defect wasn't checked systematically, but donors' levels deeper than 0.1 eV were 0.3 eV from measured ones on average, and anion vacancies' 0.5 eV."}, "notes": ["Charges from +1 to −1 were calculated, in a supercell of 48 atoms whose images lie 10.8 Å apart. There, at one mean-value k-point, away from Γ, VASP relaxed eleven defect structures with PBEsol, and then, with r²SCAN, the best at each charge that the defect held. A relaxation stops, often at its first step in the second functional, once it is predicted to gain under 4 meV more in the first or 8 meV in the second, and that gain is counted. One that runs out of steps may have up to 50 meV left. The size correction (after Kumagai and Oba) uses a static permittivity of 10.0 to 10.1 by axis.", "Only the nearest neighbours are listed, so longer bonds may be left out.", "A shallow level's depth isn't the hybrid's own, since the model takes its mass and permittivity from the study in r²SCAN.", "The remaining notes are on the crystal's structure and ground state.", "r²SCAN puts Cu's and Ag's filled d levels too high, so such a compound's gap is typically 0.6 to 1.1 eV too narrow, and can close."], "caution": "Some of these results are doubtful; see the notes after them.", "structure": {"cell": {"a": 5.823, "c": 11.212}, "sites": [["Ag", "2a", 0, 0, 0], ["Zn", "4d", 0, 0.5, 0.25], ["Ga", "2b", 0, 0, 0.5], ["Se", "8i", 0.2346, 0.2346, 0.3707]], "relaxed_in": "r²SCAN", "starting_structure": "a calculated one from the Materials Project"}, "values": {"host_band_gap_eV": 1.84, "stable_charges": [1, 0], "transition_levels": [{"charges": "+1/0", "above_valence_band_eV": 1.82, "below_conduction_band_eV": 0.02, "kind": "shallow donor"}]}, "ground_state": {"method": "r²SCAN", "program": "our DFT code", "energy_above_hull_meV_per_atom": 9, "magnetic_order": "none"}, "notes_on_the_results": {"notes": ["VASP then ran HSE06 on two of the defect's structures and on the perfect cell, with the atoms held. Those are the states that were stable in r²SCAN or might become so, and the hybrid hasn't tested any other charge. The valence-band top is the perfect cell's highest level, moved by r²SCAN's step from its k-point to the true top, and the gap of 1.8 eV is HSE06's by our DFT code.", "As the Fermi level rises through the gap, the defect's charge goes from +1 to 0. (+1/0) is shallow: no deeper state of its electron was found, and a hydrogen-like model with a calculated band mass of 0.13 free-electron masses binds it by roughly 0.017 eV. No negative state was found to be stable in the gap.", "Counting from the valence-band top, the study from r²SCAN's energies, in the same gap, has (+1/0) shallow, about 0.017 eV from the conduction-band bottom by a hydrogen-like model.", "At a charge of +1, it has 4 Se at 2.49 Å, where Ag had 4 Se at 2.62 Å.", "In HSE06 some of the charge is in a band at a charge of 0, so that state is left out.", "At a charge of −1 the extra electrons spread widely from each of the search's usual starting structures that settled in PBEsol, whose conduction band lies too low. So four distorted starting structures were relaxed again at a k-point where that band lies 0.55 eV higher. The lowest structure that kept those electrons localised was relaxed in r²SCAN at the usual k-point, and kept them there too.", "These further numbers aren't settled. A state at a charge of 0 isn't counted, since some of the charge is in a band. If it is counted, then by HSE06's own states, at +1 and 0, (+1/0) lies 0.70 eV inside the conduction band. The energy of so spread an electron depends on the cell. At its one k-point, the perfect crystal's lowest empty level lies 1.08 eV above the conduction-band bottom, and the electron gains up to 0.11 eV by exchange with itself.", "The remaining notes are on the crystal's structure and ground state.", "Learned potentials relaxed some other structures of this formula and put them higher, and DFT didn't calculate them, so one may still be lower."]}, "run_times": {"this_property": ["Our DFT code, r²SCAN single point (8 atoms, 75 k-points): 5 s on 4 vCPUs (Intel Xeon 6975P-C).", "Our DFT code, HSE06 single point (8 atoms, 75 k-points): 35 s on 16 vCPUs (AMD EPYC).", "Our DFT code, r²SCAN single point with band energies (8 atoms, 5×5×5 k-mesh, bands at 4 k-points): 9 s on 4 vCPUs (AMD EPYC).", "Our DFT code, r²SCAN DFPT Γ-point phonons, permittivity and Born charges with their ground state (8 atoms, 147 k-points, 8×8×8 k-mesh for the density and further k-points of its own for the field's response): 74 s on 16 vCPUs (AMD EPYC).", "pydefect, finite-size charge corrections, 13 runs: 2 to 3 s each on 4 vCPUs, summing to 27 s.", "Its runs, timed or not, include those on the perfect crystal, and the semilocal search for the defect's structures."]}}